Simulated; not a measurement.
{"formula": "Mg2AlSn", "space_group": "I4/mmm", "property": "electric field gradients and quadrupole couplings", "method": {"name": "r²SCAN", "program": "dft", "known_error": "In our tests on 74 crystals, 83 quadrupole couplings of various elements lay typically 10% from the measured ones, and within 25% four times in five, though small ones can be far off."}, "notes": ["The gradients are for atoms at rest. Vzz is the tensor's principal value of largest size. A coupling is the size of eQVzz/h, for the isotope's tabulated quadrupole moment Q (Stone, IAEA, INDC(NDS)-0833, 2021).", "Spin–orbit coupling is left out, which can move the gradients at and beside Sn. In our tests it moved some heavy elements' by next to nothing, and Bi's in Bi₂Se₃ by over half."], "caution": "Some of these results are doubtful; see the notes after them.", "structure": {"cell": {"a": 4.398, "c": 8.66}, "sites": [["Mg", "4d", 0, 0.5, 0.25], ["Al", "2a", 0, 0, 0], ["Sn", "2b", 0, 0, 0.5]], "relaxed_in": "r²SCAN", "starting_structure": "a calculated one from the Alexandria database"}, "values": {"sites": {"Mg": {"Vzz_1e21_V_per_m2": 0.02}, "Al": {"Vzz_1e21_V_per_m2": -1.84, "asymmetry": 0.0, "Vzz_axis": "along c", "isotope": "27Al", "quadrupole_coupling_size_MHz": 6.54, "highest_NQR_line_MHz": 1.96}, "Sn": {"Vzz_1e21_V_per_m2": -3.2, "asymmetry": 0.0}}}, "ground_state": {"method": "r²SCAN", "program": "dft", "energy_above_hull_meV_per_atom": 170, "magnetic_order": "none"}, "notes_on_the_results": {"notes": ["By Löwdin's projections, Al's p orbital along the axis of Vzz holds 1.19 electrons, and the two across it 0.78 each on average. These counts move charge from anions to cations, so they compare only between sites with like neighbours, and to about 0.03 electron. In our tests such counts followed large changes of a gradient, but not always those of about 10%.", "At Mg and Sn, a coarser mesh of k-points may change the gradient by up to a quarter, or by 0.04 × 10²¹ V/m² where it is small.", "At Mg the asymmetry comes out as 0.00, and 25Mg's coupling and highest NQR line as 0.073 and 0.022 MHz. Only Vzz is given as a value, and it shows only that the gradient is near zero, since in a metal so small a one may be mostly the k-mesh's noise."]}, "run_times": {"this_property": ["r²SCAN single point with electric field gradients (4 atoms, 11,664 k-points): 11 s on 16 vCPUs (Intel Xeon).", "r²SCAN single point with electric field gradients (4 atoms, 4,800 k-points): 13 s on 4 vCPUs (Intel Xeon).", "r²SCAN single point (4 atoms, 15×15×15 k-mesh): 17 s on 4 vCPUs (Intel Xeon).", "Together these used 4.9 vCPU-minutes."]}}